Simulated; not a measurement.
{"formula": "Mg2AlSn", "space_group": "I4/mmm", "property": "orbital make-up of the electronic states", "method": {"name": "r²SCAN, with Löwdin's projections of the states", "program": "our DFT code", "known_error": "In our tests on 61 crystals, our DFT code and VASP agreed within 0.05 eV on a centre and 1 point on a share nine times in ten, but another choice of orbitals often changes a share by 10 to 60% of itself, and typically moves a centre by 0.1 eV, or by 0.3 for an early metal's d and 0.7 for a metal's p."}, "notes": ["Our DFT code projects the states on free atoms' orbitals, made orthogonal by Löwdin's method, and our own script averages over energy, so counts and shares are approximate.", "A shell's centre is the mean energy of the middle 80% of its filled states, over all its element's atoms, and its marks are the means around their 10% and 90% points. Its count includes its share of the bonds, so a formally empty shell has one too.", "Energies are from the Fermi level, and states are counted down to −17 eV. A shell may have gaps between its marks, so its centre is a mean and needn't be a level. Weight in a distant band can pull a mark far out, and the centre too.", "Densities of states are of both spins, and are converged to about 5%, except beside narrow peaks and in dips. Those at the Fermi level are averaged over about 0.1 eV, so beside a steep edge they take in its tail.", "These states are calculated without spin–orbit coupling, which would split Sn 5p."], "caution": "Some of these results are doubtful; see the notes after them.", "values": {"filled_shells": {"Al 3p": {"electrons_per_atom": 2.7, "centre_eV": -3.24, "lower_mark_eV": -8.0, "upper_mark_eV": -0.7}, "Sn 5s": {"electrons_per_atom": 1.6, "centre_eV": -7.54, "lower_mark_eV": -9.7, "upper_mark_eV": -2.4}, "Sn 5p": {"electrons_per_atom": 3.4, "centre_eV": -3.4, "lower_mark_eV": -6.3, "upper_mark_eV": -0.9}}, "states_at_the_fermi_level_per_eV_per_atom": 0.36, "mean_states_per_eV_per_atom_in_ranges_from_the_fermi_level": {"−1.5 to 0 eV": 0.35, "−0.3 to 0 eV": 0.35, "0 to 0.3 eV": 0.39, "0 to 1.5 eV": 0.4}, "shares_at_the_fermi_level_percent": {"Al 3p": 26, "Sn 5p": 25, "Sn 5s": 5, "the rest": 44}, "states_at_the_fermi_level_per_eV_per_atom_of_its_element": {"Al 3p": 0.37, "Sn 5s": 0.077, "Sn 5p": 0.36}}, "structure": {"cell": {"a": 4.398, "c": 8.66}, "sites": [["Mg", "4d", 0, 0.5, 0.25], ["Al", "2a", 0, 0, 0], ["Sn", "2b", 0, 0, 0.5]], "relaxed_in": "r²SCAN", "starting_structure": "a calculated one from the Alexandria database"}, "ground_state": {"method": "r²SCAN", "program": "our DFT code", "energy_above_hull_meV_per_atom": 170, "magnetic_order": "none"}, "notes_on_the_results": {"notes": ["Within 1.5 eV of the Fermi level the density of states, per eV and atom and averaged over about 0.1 eV, is highest (0.46) at the upper end of that range. Within 1.5 eV of the Fermi level it is lowest (0.31) at +0.80 eV.", "The rest of the states lies in shells that aren't named, such as most elements' outer s, or in no orbital, as between the atoms. At the Fermi level it is so large that the named shells are a poor description. Most metals' empty p shells aren't projected on, so their neighbours' counts and shares take in part of that weight."]}, "run_times": {"this_property": ["Our DFT code, r²SCAN single point with density of states (4 atoms, 9×9×9 k-mesh, 17×17×17 k-mesh for the density of states): 21 s on 4 vCPUs (Intel Xeon)."]}}